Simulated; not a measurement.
{"formula": "Cu2MgO4", "space_group": "Cmcm", "property": "orbital make-up of the electronic states", "method": {"name": "r²SCAN, with Löwdin's projections of the states", "program": "our DFT code", "known_error": "In our tests on 61 crystals, our DFT code and VASP agreed within 0.05 eV on a centre and 1 point on a share nine times in ten, but another choice of orbitals often changes a share by 10 to 60% of itself, and typically moves a centre by 0.1 eV, or by 0.3 for an early metal's d and 0.7 for a metal's p."}, "notes": ["Our DFT code projects the states on free atoms' orbitals, made orthogonal by Löwdin's method, and our own script averages over energy, so counts and shares are approximate.", "A shell's centre is the mean energy of the middle 80% of its filled states, over all its element's atoms, and its marks are the means around their 10% and 90% points. Its count includes its share of the bonds, so a formally empty shell has one too.", "What a shell has below the lowest energy that is counted, as in the 2s bands of N, O and F, is left out, so its count can be short.", "Energies are from the valence-band top, and states are counted down to −12 eV. A shell may have gaps between its marks, so its centre is a mean and needn't be a level. Weight in a distant band can pull a mark far out, and the centre too.", "The shares of the highest filled and the lowest empty state are means over any states that are degenerate with them. Those within 0.3 eV can differ, since a flatter band nearby can outweigh that state.", "The rest of the states lies in shells that aren't named, such as most elements' outer s, or in no orbital, as between the atoms. Most metals' empty p shells aren't projected on, so their neighbours' counts and shares take in part of that weight.", "The remaining notes are on the crystal's structure and ground state.", "r²SCAN can choose the wrong magnetic order, or give one to a crystal that really has none."], "caution": "The crystal's structure or ground state is in some doubt; see the notes after the results.", "structure": {"cell": {"a": 2.868, "b": 9.418, "c": 9.474}, "sites": [["Cu", "8f", 0, 0.3665, 0.0708], ["Mg", "4c", 0, 0.1084, 0.25], ["O", "4a", 0, 0, 0], ["O", "4c", 0, 0.46, 0.25], ["O", "8f", 0, 0.2742, 0.6141]], "relaxed_in": "r²SCAN", "starting_structure": "a calculated one from the Materials Project"}, "values": {"filled_shells": {"Cu 3d": {"electrons_per_atom": 8.9, "centre_eV": -3.84, "lower_mark_eV": -6.1, "upper_mark_eV": -1.7}, "O 2p": {"electrons_per_atom": 5.1, "centre_eV": -3.36, "lower_mark_eV": -6.3, "upper_mark_eV": -0.9}}, "shares_within_0.3_eV_of_the_valence_band_top_percent": {"O 2p": 71, "Cu 3d": 26, "the rest": 3}, "shares_within_0.3_eV_of_the_conduction_band_bottom_percent": {"Cu 3d": 49, "O 2p": 46, "the rest": 5}, "shares_of_the_highest_filled_state_percent": {"O 2p": 73, "Cu 3d": 25, "the rest": 3}, "shares_of_the_lowest_empty_state_percent": {"Cu 3d": 53, "O 2p": 40, "the rest": 7}}, "ground_state": {"method": "r²SCAN", "program": "our DFT code", "energy_above_hull_meV_per_atom": 74, "magnetic_order": "antiferromagnetic"}, "notes_on_the_results": {"notes": ["The remaining notes are on the crystal's structure and ground state.", "Another structure of this formula, one from the Materials Project in space group I4_1/a, lies 63 meV per atom below the crystal.", "Without a U, the gap in r²SCAN of a compound with moments on an open d shell can be several times too narrow."]}, "run_times": {"this_property": ["Our DFT code, r²SCAN single point with density of states (28 atoms, 90 k-points, 684-point k-mesh for the density of states, spin-polarised): 34 s on 16 vCPUs (AMD EPYC)."]}}